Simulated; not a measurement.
{"formula": "Zn2Ti3O8", "space_group": "P4_332", "property": "core-level shift in X-ray photoemission", "of": {"line": "Ti 2p", "reference": "titanium, in space group 194"}, "method": {"name": "r²SCAN without spin–orbit coupling, with a core electron taken out of one atom in a supercell of 52 atoms, and the valence electrons relaxed (ΔSCF). Our own script subtracts the reference crystal's result", "program": "VASP 6.6.1, with our DFT code and pydefect 0.10.1 for a charged supercell's images", "known_error": "In our tests on 16 lines of oxides with a gap, 11 shifts were 0.4 to 1.5 eV above the measured ones, by 1.1 on average, and the others, which were Ti's and those of the narrow-gap Bi₂O₂Se, were up to 0.8 below them."}, "notes": ["The hole leaves the supercell charged. The screening part includes a correction of +0.49 eV for its periodic images, with the electrons' permittivity of 4.9 that our DFT code gives in r²SCAN.", "Counted from the valence band's top, as the known error's measurements of such crystals are too, a shift tells as much of that top as of the atom's charge. Counted from the Fermi level, as most spectra are, the line would lie higher by up to that top's real distance from the conduction band. The top is r²SCAN's, whose error differs between kinds of state, so a small shift between two crystals with unlike tops may be the functional's.", "A positive shift is a higher binding energy than the reference's. The initial-state part is from the level's depth in the ground state, and the screening part is positive where the hole is screened less well than in the reference. Satellites, vibrations and surfaces are left out.", "The level's depth is from the crystal's own cell, and the screening part from two runs of the supercell with the same settings, with the hole and without. There the hole's atom is a species of its own, and the others may have softer PAW files.", "The reference was calculated at its measured structure.", "The remaining notes are on the crystal's structure and ground state.", "In a wide-gap oxide of Ti, V, Nb, Ta, Mo or W, the gap in r²SCAN is typically 0 to 15% below the measured edge of absorption, by our tests."], "caution": "The crystal's structure or ground state is in some doubt; see the notes after the results.", "values": {"binding_energy_from_the_valence_band_top_eV": 455.12, "binding_energy_shift_eV": 1.32, "initial_state_part_eV": -0.53, "screening_part_eV": 1.85, "counted_from": "the valence band's top", "reference_counted_from": "the Fermi level"}, "structure": {"cell": {"a": 8.376}, "sites": [["Zn", "8c", 0.2566, 0.2566, 0.2566], ["Ti", "12d", 0.125, 0.3628, 0.8872], ["O", "8c", 0.3917, 0.3917, 0.3917], ["O", "24e", 0.1071, 0.1397, 0.3912]], "relaxed_in": "r²SCAN", "starting_structure": "a calculated one from the Open Quantum Materials Database"}, "ground_state": {"method": "r²SCAN", "program": "our DFT code", "energy_above_hull_meV_per_atom": 0, "magnetic_order": "none"}, "notes_on_the_results": {"notes": ["The remaining notes are on the crystal's structure and ground state.", "Learned potentials relaxed some other structures of this formula and put them higher, and DFT didn't calculate them, so one may still be lower."]}, "run_times": {"this_property": ["Our DFT code, r²SCAN DFPT permittivity and Born charges with their ground state (52 atoms, 3×3×3 k-mesh, 4×4×4 k-mesh for the field's response in a reduced basis): 2.4 min on 16 vCPUs (AMD EPYC).", "pydefect, image-charge correction: 1 s on 4 vCPUs (Intel Xeon).", "Its runs, timed or not, include those on its reference."]}}